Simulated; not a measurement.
{"formula": "C8H8O14P2Sn4", "space_group": "P2_1/c", "property": "Mössbauer parameters", "of": {"nucleus": "119Sn"}, "method": {"name": "r²SCAN+rVV10", "program": "dft", "known_error": "In our tests its isomer shifts missed 27 measured ones by 0.12 mm/s on average, and its splittings were typically a quarter off, and too large for tin(II)."}, "notes": ["The parameters are for atoms at rest. Velocities are for the γ ray of 23.87 keV. The splitting has the sign of eQVzz, for the excited level's tabulated quadrupole moment Q of −132 mb (Stone, IAEA, INDC(NDS)-0833, 2021). A site's number counts its element's sites in the structure's order.", "The isomer shift is against CaSnO₃ or SnO₂, from the density at the nucleus by a straight line that is fitted to the measured shifts of 27 sites. How well it ranks similar crystals hasn't been tested.", "Spin–orbit coupling is left out, which can move the gradients at and beside Sn. In our tests it moved some heavy elements' by next to nothing, and Bi's in Bi₂Se₃ by over half.", "The remaining notes are on the crystal's structure and ground state.", "The gap in r²SCAN+rVV10 is typically 20 to 30% too narrow, by our tests."], "values": {"sites": {"Sn1": {"isomer_shift_mm_per_s": 3.22, "quadrupole_splitting_mm_per_s": 2.13, "Vzz_1e21_V_per_m2": -25.6, "asymmetry": 0.1, "Vzz_axis": "at 44° to its shortest bond (to O)"}, "Sn2": {"isomer_shift_mm_per_s": 3.34, "quadrupole_splitting_mm_per_s": 2.05, "Vzz_1e21_V_per_m2": -24.6, "asymmetry": 0.15, "Vzz_axis": "at 37° to its shortest bond (to O)"}}, "mean_isomer_shift_mm_per_s": 3.28}, "structure": {"cell": {"a": 4.753, "b": 22.906, "c": 8.036, "beta": 93.35}, "sites": [["Sn", "4e", 0.0107, 0.0879, 0.3557], ["Sn", "4e", 0.1652, 0.5887, 0.6833], ["H", "4e", 0.177, 0.2273, 0.021], ["H", "4e", 0.2233, 0.2304, 0.2393], ["H", "4e", 0.3098, 0.7345, 0.9921], ["H", "4e", 0.314, 0.7205, 0.7777], ["C", "4e", 0.3354, 0.2259, 0.1252], ["C", "4e", 0.4153, 0.5044, 0.4167], ["C", "4e", 0.4203, 0.1672, 0.5612], ["C", "4e", 0.4494, 0.7253, 0.8912], ["P", "4e", 0.4899, 0.1545, 0.1224], ["O", "4e", 0.1873, 0.1685, 0.4762], ["O", "4e", 0.2085, 0.5382, 0.4181], ["O", "4e", 0.264, 0.1082, 0.1519], ["O", "4e", 0.268, 0.653, 0.2436], ["O", "4e", 0.4099, 0.6478, 0.5554], ["O", "4e", 0.4522, 0.62, 0.9039], ["O", "4e", 0.4915, 0.0231, 0.7918]], "relaxed_in": "r²SCAN+rVV10", "starting_structure": "a measured one from the Crystallography Open Database"}, "ground_state": {"method": "r²SCAN+rVV10", "program": "dft", "energy_above_hull_meV_per_atom": 174, "magnetic_order": "none"}, "notes_on_the_results": {"notes": ["By Löwdin's projections, Sn1's valence shell holds 1.73 s and 1.31 p electrons, of which the p orbital along the axis of Vzz holds 0.63 electrons, and the two across it 0.34 each on average; Sn2's valence shell holds 1.76 s and 1.27 p electrons, of which the p orbital along the axis of Vzz holds 0.61 electrons, and the two across it 0.33 each on average. These counts move charge from anions to cations, so they compare only between sites with like neighbours, and to about 0.03 electron. In our tests such counts followed large changes of a gradient, but not always those of about 10%. In a few test crystals an s electron was worth about +3.6 mm/s of shift, and a p electron −0.4."]}, "run_times": {"this_property": ["r²SCAN+rVV10 single point with electric field gradients (72 atoms, 48 k-points): 46 s on 16 vCPUs (AMD EPYC).", "r²SCAN+rVV10 single point (72 atoms, 48 k-points): 1.8 min on 16 vCPUs (AMD EPYC).", "Together these used 41 vCPU-minutes."]}}